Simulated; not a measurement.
{"formula": "GeV4S8", "space_group": "I-4m2", "property": "band gap", "method": {"name": "HSE06, without phonons or spin–orbit coupling", "program": "dft", "known_error": "In our tests on 44 magnetic insulators of 3d metals, HSE06 missed the measured gap, mostly an edge of absorption, by 0.7 eV on average, and was usually too wide."}, "notes": ["Whether the gap is direct is judged in the zone of the magnetic cell, which is twice as large as the crystal's primitive cell and folds its bands.", "HSE06 can open a false gap in a magnetic chalcogenide, pnictide or intermetallic compound of V, Cr, Fe, Co or Ni that is really a metal, or make a real gap far too wide: in one of our tests three times the measured one.", "The remaining notes are on the crystal's structure and ground state.", "r²SCAN can choose the wrong magnetic order, or give one to a crystal that really has none."], "caution": "The crystal's structure or ground state is in some doubt; see the notes after the results.", "values": {"band_gap_eV": 1.04, "gap_type": "indirect, but nearly direct", "least_direct_gap_eV": 1.05}, "measured": ["Measured on GeV4S8 (cubic lacunar spinel, F-43m): band gap 0.35 eV (single crystal, 300 K, infrared reflectivity).", "Measured on GeV4S8 (F-43m): band gap 0.3 eV (single crystal, dc resistivity)."], "structure": {"cell": {"a": 6.895, "c": 9.88}, "sites": [["Ge", "2a", 0, 0, 0], ["V", "8i", 0.2123, 0, 0.3899], ["S", "8i", 0.2524, 0, 0.6258], ["S", "8i", 0.2677, 0, 0.1344]], "relaxed_in": "r²SCAN", "starting_structure": "a calculated one from the Materials Project"}, "ground_state": {"method": "r²SCAN", "program": "dft", "energy_above_hull_meV_per_atom": 4, "band_gap_eV": 0.14, "magnetic_order": "antiferromagnetic"}, "notes_on_the_results": {"notes": ["The remaining notes are on the crystal's structure and ground state.", "The crystal's structure is within 0.1 Å of space group F-43m.", "The crystal's relaxation began in space group Imm2 with 13 atoms in the primitive cell, and didn't keep that symmetry, though it ended within 0.03 Å of some that it had lacked.", "The starting and relaxed structures are both distorted forms of one more symmetric crystal, but about different axes of it. The given structure, and any values by direction, are those of one domain of that distortion. A mixture of domains, or warmth, could average the distortion out.", "Calculated moments can open a gap as narrow as this crystal's in one that is really a metal, as r²SCAN's do in TaSe₂, though a real gap may also be wider."]}, "run_times": {"this_property": ["HSE06 single point with band energies (26 atoms, 18 k-points, bands at 5 k-points, spin-polarised): 2.3 min on 16 vCPUs (AMD EPYC)."]}}